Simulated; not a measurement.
{"formula": "Cd2Re2O7", "space_group": "Fd-3m", "property": "sound speeds, the Debye temperature, and rough estimates of the thermal conductivity", "method": {"name": "Christoffel's equation for sound, starting from the crystal as relaxed in vdW-DF-cx", "program": "VASP 6.6.1", "in_general": "The elastic constants, from strained cells in the ground state's own method, give the speeds and the Debye temperature. Cahill's model gives the conductivity of a glass, and Slack's formula a rough one for the crystal, with no scattering calculated and the anharmonicity guessed from Poisson's ratio. In our test on 51 measured crystals, with r²SCAN's elastic constants, Slack's was typically off by a factor of 2.6, either way. The ground state's own program gives the stresses. Our own scripts fit the elastic constants to them, and apply the published formulas.", "caveats": ["The ground state's runs didn't search the filling of the open d or f shell, so a state of lower energy, perhaps with a gap, may have been missed."]}, "structure": {"origin_choice": 2, "cell": {"a": 10.248}, "sites": [["Cd", "16c", 0, 0, 0], ["Re", "16d", 0.5, 0.5, 0.5], ["O", "8a", 0.125, 0.125, 0.125], ["O", "48f", 0.4348, 0.125, 0.125]], "relaxed_in": "vdW-DF-cx", "starting_structure": "a measured one from the Crystallography Open Database"}, "values": {"longitudinal_sound_speed_of_a_polycrystal_in_km/s": null, "shear_sound_speed_of_a_polycrystal_in_km/s": null, "Debye_mean_of_the_sound_speeds_in_km/s": null, "highest_sound_speed_in_any_direction_in_km/s": null, "lowest_sound_speed_in_any_direction_in_km/s": null, "acoustic_impedance_of_a_polycrystal_in_MRayl": null, "Debye_temperature_from_the_elastic_constants_in_K": null, "least_lattice_thermal_conductivity_at_300_K_by_Cahill's_model_in_W/(m_K)": null, "lattice_thermal_conductivity_at_300_K_by_Slack's_formula_in_W/(m_K)": null}, "notes_on_the_results": {"notes": ["Sound, from the elastic constants by VASP's vdW-DF-cx: not settled. A strained cell lies 2.2 meV per atom lower than it would if its stress were linear in the strain, so the stresses give no reliable elastic constants. That can happen where a strain lets an open shell's orbitals or spins settle into another state, or where the crystal is near an instability."]}, "run_times": {"this_calculation": ["The learned potential PET-OMat, finite-difference Hessian to precondition DFT's relaxation, 5 runs (22 atoms): 8 to 13 s each on 4 vCPUs (AMD EPYC), summing to 54 s.", "VASP, vdW-DF-cx relaxation in a fixed cell for the elastic constants, 5 runs (22 atoms, 8×8×8 k-mesh, spin-polarised): from 7.8 min (2 steps) to 3.9 h (10 steps) on 32 vCPUs (AMD EPYC), summing to 11 h.", "VASP, vdW-DF-cx single point for the elastic constants (22 atoms, 8×8×8 k-mesh, spin-polarised): 5.7 min on 32 vCPUs (AMD EPYC).", "Together these used 361 vCPU-hours."]}}